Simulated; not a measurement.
{"property": "adsorption energy beyond DFT", "adsorbate": "AlCl3", "adsorbate_name": "aluminium trichloride", "adsorbate_formula": "AlCl3", "surface": "Ru(0001), with a quarter layer of O in hcp hollows (2×2)", "series": ["Adsorption of the methylaluminium chlorides on Ru(0001), with a quarter layer of O in hcp hollows (2×2), changing the number of Cl", "Adsorption of compounds of Al on Ru(0001), with a quarter layer of O in hcp hollows (2×2), changing the ligands", "Adsorption of the compounds MCl3 on Ru(0001), with a quarter layer of O in hcp hollows (2×2), changing the central atom M", "Adsorption of AlCl3 on metals with adsorbed O, changing the metal, with its usual cover of O", "Adsorption of AlCl3 on the metals, nitrides and oxides that meet in selective deposition, changing the surface", "Adsorption of AlCl3 on Ru(0001), changing how the surface is ended"], "definition": "The energy of the slab with one adsorbate, less those of the relaxed clean slab and the free adsorbate, so that a negative one means binding. It has no zero-point, thermal or spin–orbit term.", "slab": "The slab was cut from the bulk crystal, with 4 atomic layers. The lowest 2 are held at the bulk's places. Its cell has 64 Ru and 4 O, and one adsorbate on one side, which is 0.99 per nm².", "structures": "A value beyond DFT is from single points on r²SCAN+rVV10's lattice and structures, and not at its own minimum. The structure with the adsorbate is the lowest found in which it stays whole, from poses that learned potentials proposed. Its Al is bonded to 1 O of the surface; 1 of its Cl is bonded to 1 Ru of the surface.", "methods": {"RPA": "Exact exchange and the RPA's correlation on PBEsol's orbitals, with PAW, cutoffs of 570 eV for the orbitals and 200 eV for the response, and the DFT code's own corrections for that cutoff and for the mesh. It takes the whole slab, without spin, in a cell 24 Å high, with a shifted 2×2 mesh, and the free adsorbate in a box. The slab has Fermi–Dirac smearing of 0.1 eV.", "the functionals": "Plane-wave PAW DFT, with a dipole correction and Gaussian smearing of 0.2 eV, extrapolated to none. r²SCAN+rVV10 relaxed the slabs at a cutoff of 570 eV with a shifted 2×2 mesh, and their energies are single points with a shifted 3×3 mesh. rev-vdW-DF2 and vdW-DF2 each relaxed the lowest structure and its references again, with no search of its own (so a looser form may be lower in it) and with the slab scaled to its own lattice, at 510 eV (570 for vdW-DF2). The free adsorbate is in a box, at Γ with 0.01 eV of smearing. The DFT code's cutoffs are the middle of a smooth edge, and its single points have its search for lower electronic states. The slab's runs have no spin."}, "known_errors": {"beyond DFT": "This sort of face and adsorbate is unchecked against measurements. Against 16 measured energies of NH₃ and small organic molecules on Cu, Ag, Au and Pt, RPA erred by 0.12 eV (18%) on average, and missed our marks for changes between like cases; r²SCAN+rVV10 erred by 0.22 eV (31%) in the same cases. In tests of convergence alone, a finer mesh or a higher response cutoff moved the RPA by 0.01 eV (1%) on average.", "the functionals": "This sort of face wasn't checked against measurements. On others r²SCAN+rVV10 mostly bound small adsorbates too strongly, with mean errors of 23% for atoms, radicals and CO on bare metals, 31% for other molecules there and 41% on bare conducting compounds. Against the RPA on its own structures, on Cu, Ru, Mo and TiN, r²SCAN+rVV10 bound molecules more strongly by 0.42 eV on average (44%, in 38 cases), and atoms and radicals by 0.45 eV (12%, in 17). rev-vdW-DF2 did so by 21% and 13%. In 70 random cases, two searches that were at least as thorough as this one differed by over 0.05 eV in five (by up to 1.2 eV, or about 50%), and in a sixth only one of them found a minimum with the molecule whole. So a lower structure is missed in a few per cent or more. In 25 cases, 1.3 to 2 times the area moved the energy by 0.02 eV on average (1%), and 0.19 at most. On ten metallic faces two more held layers moved CO's and O's energies by 0.06 eV on average (2%), and by 0.13 at most."}, "notes": ["The energies count from a single molecule, but its vapour can be largely dimers or larger clusters, from which it would bind less strongly."], "adsorption_energy_eV": {"RPA": -2.21, "r²SCAN+rVV10": -2.55, "rev-vdW-DF2": -2.2, "vdW-DF2": -1.96}, "agreement": "All the methods agree on the sign.", "structure": {"about": "In Å, from the slab's nearest atom, with z along the outward normal.", "cell_ang": [[10.788, 0.0, 0.0], [-5.394, 9.343, 0.0], [0.0, 0.0, 28.0]], "adsorbate": ["Al 0.53 0.48 1.64", "Cl 2.50 1.47 1.16", "Cl 0.88 -1.24 2.77", "Cl -0.84 1.95 2.27"], "nearest_atoms_of_the_slab": ["O 0.00 0.00 0.00", "Ru 2.62 1.53 -1.33", "Ru -0.06 1.64 -1.32", "Ru 1.38 -0.86 -1.30", "O 2.64 4.67 -0.16", "O 5.35 -0.03 -0.16", "Ru 1.21 3.85 -1.28", "Ru 3.92 -0.84 -1.28", "Ru 4.08 3.84 -1.27", "Ru 5.35 1.64 -1.28", "Ru -1.47 -0.83 -1.27"]}, "run_times": ["the RPA on PBEsol's orbitals, in the DFT code (72 atoms): 192 s on one H200.", "the RPA on PBEsol's orbitals, in the DFT code (68 atoms): 197 s on one H100.", "the RPA on PBEsol's orbitals, for the free adsorbate, in the DFT code (4 atoms): 21 s on one H100."]}